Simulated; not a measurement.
{"step": "MoHI3* → MoI3* + H*", "face": "Mo(110)", "about": "Part of a network of reactions for the thermal atomic layer deposition of Mo on itself. The slab was cut from the crystal at rev-vdW-DF2's lattice (a = 3.149 Å), and is 6.7 Å thick, with its lowest 50% of atoms held. In rev-vdW-DF2's tests of this slab with Cl, CO and an adatom, a finer k-mesh than the energies' moved an energy of adsorption by up to 0.03 eV (1.5%), a wider cell (where the site was the same) by 0.02 eV (0.8%), and more held layers by 0.02 eV (0.9%), where the percentages are of those energies' mean size. ", "method": "Plane-wave PAW DFT in our DFT code. rev-vdW-DF2 made the structures and vibrations, from starts that learned potentials proposed, and r²SCAN+rVV10, optB88-vdW and RPBE are single points on those structures. optB88-vdW is close kin to rev-vdW-DF2, so their agreement shows little, and RPBE has no dispersion, so it binds large fragments too weakly. A star marks what is adsorbed. Each fragment is alone in its cell on a clean face, where a film that grows is crowded and rough. Energies are electronic, with no zero-point energy unless they say so. The slab is Mo64, with its lowest 32 atoms held, in a cell of 1.12 nm² by 22.5 Å, with a dipole correction. Its k-mesh is 2×2 shifted for structures and 3×3 for energies, which are extrapolated from a Gaussian smearing of 0.2 eV. Each energy had a search for lower electronic states. rev-vdW-DF2's also tested for a magnet, and the other methods have spin only where it found one. Wavenumbers are with the slab held still, so by the reduced mass the stretch of a bond to one of its atoms is too low, by up to about half where that atom is much the lighter. Reactants and products are each at their lowest found, and apart, from runs that aren't among those timed here. Atoms count as bonded within 1.22 times the sum of their covalent radii plus 0.1 Å, and hollows of different stacking aren't told apart.", "search": "The learned potential PET-MAD began 36 scans and 80 guesses with the bonds half made, and refined the lowest. DFT tried 1 of the lowest paths, and a lower one may exist. Moves between sites and conformers are taken to be faster than the step. One calculator jumped between all these structures, which is the likely cause of any warning on its trajectory's energy.", "known_errors": ["Against 15 barriers of small molecules on Ru, Rh, Ir and NiAl, derived from measurements (three are those of functionals that match molecular beams, one of them RPBE), the mean absolute error was 0.41 eV (46% of the mean size) in rev-vdW-DF2, 0.50 (55%) in r²SCAN+rVV10, 0.35 (39%) in optB88-vdW and 0.16 (18%) in RPBE. On average rev-vdW-DF2 put the 7 from the gas 0.56 eV (77%) too low, the 5 splittings on the surface 0.29 eV (31%) too low and the 3 recombinations 0.28 eV (22%) too high. In rev-vdW-DF2, 29 differences between them of over 0.2 eV (0.87 on average) were 58% off, and 86% had the right sign. So rev-vdW-DF2 missed our pass mark (0.2 eV and 25%, with differences under 50% off and 85% right in sign). RPBE met it. Trends between faces are barely tested. No measured case had a halogen, a precursor or a large ligand, or was on Mo or a silicide.", "In all 26 whole reactions that were checked against tabulated enthalpies (of metal halides, carbonyls and RuO₄), all four methods put the way from the gaseous precursor to the film too far uphill, by a mean 1.6 to 1.9 eV a molecule (47% to 57% of the mean size). Their spread doesn't show this error, and how it's shared among the steps is unknown.", "A random 162 steps were searched again on PET-MAD alone, about three times as hard and from another seed. In rev-vdW-DF2 its top was over 0.1 eV lower (about 14% of a typical barrier) in 24, and that much higher in 11. Only 10 of the lower ones were converged saddles that lead to the products, and those were at most 0.5 eV lower.", "As a test of the program alone, VASP made r²SCAN+rVV10 single points on the same structures for 1099 steps of smaller fragments without spin. Its barriers differed from our DFT code's by a mean 0.004 eV (0.6% of their mean size), and by at most 0.03."], "outcome": "The top is a saddle that was converged on DFT's forces, with a negative curvature along its mode. DFT relaxations from its two sides gave the structures before and after it. Those could stop at 0.05 eV/Å, so either may be a shelf and no true minimum.", "top_above_the_reactants_eV": {"rev-vdW-DF2": 0.3, "r²SCAN+rVV10": 0.3, "optB88-vdW": 0.34, "RPBE": 0.32, "range": "0.04 eV, 13% of their mean size (0.04 eV without RPBE)"}, "reaction_energy_eV": {"rev-vdW-DF2": -0.13, "r²SCAN+rVV10": -0.15, "optB88-vdW": -0.11, "RPBE": -0.13, "range": "0.04 eV, 31% of their mean size (0.04 eV without RPBE)", "signs": "agree"}, "rates": {"about": "By transition-state theory, at kT/h over the highest in free energy of the top and the two sides, with no tunnelling, diffusion or count of equivalent paths. Where two fragments meet, a constant is per site, and is to be multiplied by both coverages. The adsorbate's atoms vibrate harmonically on a rigid slab, with imaginary modes and those under 50 cm⁻¹ raised to that, which understates the entropy of what is loosely bound.", "°C": [200, 300, 400], "forward": {"rev-vdW-DF2_zero_point_change_to_the_top_eV": -0.05, "rev-vdW-DF2_prefactor_over_the_top_at_300_°C_per_s": "1.1e+13", "log10_rate_constant_per_s": {"rev-vdW-DF2": [10.3, 10.8, 11.2], "r²SCAN+rVV10": [10.3, 10.8, 11.2], "optB88-vdW": [9.9, 10.5, 10.9], "RPBE": [10.1, 10.7, 11.1], "range": [0.4, 0.3, 0.3], "range_without_RPBE": [0.4, 0.3, 0.3]}}, "backward": {"rev-vdW-DF2_zero_point_change_to_the_top_eV": -0.04, "rev-vdW-DF2_prefactor_over_the_top_at_300_°C_per_s": "1.2e+13", "log10_rate_constant_per_s": {"rev-vdW-DF2": [8.8, 9.6, 10.1], "r²SCAN+rVV10": [8.6, 9.4, 10.0], "optB88-vdW": [8.6, 9.5, 10.0], "RPBE": [8.7, 9.5, 10.0], "range": [0.2, 0.2, 0.1], "range_without_RPBE": [0.2, 0.2, 0.1]}}}, "in_rev-vdW-DF2": {"apart": {"MoHI3*": "Mo to 4 Mo; H to 1 Mo; I to 3 Mo (×3)", "MoI3*": "Mo to 4 Mo; I to 3 Mo (×3)", "H*": "H to 3 Mo"}, "along_the_path": {"before": {"eV_against_the_top_on_the_structures_mesh": -0.16, "parting_Mo1–H2_Å": 1.92, "bonded": "Mo to 4 Mo; H to 2 Mo; I to 3 Mo (×3)"}, "top": {"eV_against_the_top_on_the_structures_mesh": 0.0, "parting_Mo1–H2_Å": 2.65, "bonded": "Mo to 4 Mo; H to 2 Mo; I to 3 Mo (×3)"}, "after": {"eV_against_the_top_on_the_structures_mesh": -0.33, "parting_Mo1–H2_Å": 3.26, "bonded": "Mo to 4 Mo; H to 3 Mo; I to 3 Mo (×3)"}}, "at_the_top": {"bonds_to_the_slab_Å": {"Mo1–Mo(s)": [2.38, 2.6, 2.6, 3.28], "H2–Mo(s)": [1.93, 1.96], "I3–Mo(s)": [2.92, 2.94, 2.94], "I4–Mo(s)": [2.91, 2.94, 2.98], "I5–Mo(s)": [2.8, 2.89, 3.02]}, "own_bonds_Å": {"Mo1–I3": 2.85, "Mo1–I4": 2.91, "Mo1–I5": 3.33}, "bader_charge_e": -1.38, "bader_charges_e": {"Mo1": 0.25, "H2": -0.4, "I3": -0.41, "I4": -0.41, "I5": -0.4}, "work_function_eV": {"clean": 4.84, "with_it": 4.08}, "d_band_centre_of_the_bonded_atoms_when_clean_eV": -0.21, "largest_move_of_a_slab_atom_Å": 0.15, "wavenumbers_cm-1": "650i 40 50 56 59 70 80 99 105 107 117 161 197 945 1134", "structure_Å": "Mo1 0.00 0.00 1.91; H2 0.30 -2.53 1.17; I3 -2.79 -0.23 2.45; I4 2.83 -0.30 2.48; I5 0.75 3.21 2.40; Mo(s) 1.34 -1.30 0.10; Mo(s) 0.41 1.39 0.01; Mo(s) -1.36 -1.32 0.13; Mo(s) -2.34 1.33 0.04; Mo(s) -0.52 -3.89 0.01; Mo(s) -4.14 -1.25 0.05; Mo(s) 4.09 -1.32 0.06; Mo(s) 3.17 1.28 0.03; Mo(s) -0.57 3.97 0.05; Mo(s) 2.27 3.85 0.03"}}, "doubts": ["Some of these results are doubtful; see the notes after them."], "notes_on_the_results": {"doubts": ["MoI3* is 0.79 eV higher in rev-vdW-DF2 in the lowest pose found with no bond past the usual limit."]}, "run_times": ["a search for a fragment's poses with the learned potential PET-MAD (69 atoms): 392 s on 16 vCPUs (AMD EPYC).", "a search for a step's saddles with the learned potential PET-MAD (69 atoms): 1,429 s on 16 vCPUs (AMD EPYC).", "rev-vdW-DF2 search for a saddle and its ends in our DFT code, with the learned potential PET-MAD choosing the steps (69 atoms): 1,144 s on 16 vCPUs (Intel Xeon).", "rev-vdW-DF2 relaxation of a slab in our DFT code (64 atoms): 29 s on 16 vCPUs (AMD EPYC).", "rev-vdW-DF2 single point on a slab in our DFT code, with a search for lower electronic states, 3 runs (64 to 69 atoms): 19 to 416 s each on 16 vCPUs (AMD EPYC, Intel Xeon).", "r²SCAN+rVV10 single point on a slab in our DFT code, with a search for lower electronic states, 2 runs (64 to 69 atoms): 123 to 161 s each on 16 vCPUs (AMD EPYC).", "optB88-vdW single point on a slab in our DFT code, with a search for lower electronic states, 2 runs (64 to 69 atoms): 37 to 48 s each on 16 vCPUs (AMD EPYC).", "RPBE single point on a slab in our DFT code, with a search for lower electronic states, 2 runs (64 to 69 atoms): 32 to 42 s each on 16 vCPUs (AMD EPYC).", "rev-vdW-DF2 force constants of an adsorbate by finite differences in our DFT code (69 atoms): 413 s on 16 vCPUs (AMD EPYC)."]}